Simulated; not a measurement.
{"formula": "C2H8NO5P", "space_group": "P2_1/c", "property": "band gap", "method": {"name": "HSE06, without phonons or spin–orbit coupling, but for the values that name the coupling", "program": "dft", "known_error": "In our tests on crystals of molecules or rare-gas atoms, HSE06's gap was 2 to 4.6 eV narrower than our G₀W₀'s and 3.8 narrower than one measured band gap, though 0.3 above one edge of absorption."}, "notes": ["Coordinates of k are in the reciprocal axes of the conventional cell."], "structure": {"cell": {"a": 7.041, "b": 9.86, "c": 8.816, "beta": 100.4}, "sites": [["C", "4e", 0.1562, 0.1747, 0.4746], ["C", "4e", 0.1802, 0.1854, 0.0413], ["H", "4e", 0.0318, 0.5592, 0.1534], ["H", "4e", 0.0485, 0.1514, 0.0783], ["H", "4e", 0.1793, 0.6491, 0.7697], ["H", "4e", 0.2885, 0.7422, 0.4042], ["H", "4e", 0.3005, 0.1837, 0.1386], ["H", "4e", 0.3006, 0.5854, 0.93], ["H", "4e", 0.4242, 0.6583, 0.8092], ["H", "4e", 0.4587, 0.5969, 0.5823], ["P", "4e", 0.2293, 0.0645, 0.8976], ["O", "4e", 0.0228, 0.6484, 0.0942], ["O", "4e", 0.0644, 0.0655, 0.7631], ["O", "4e", 0.273, 0.5714, 0.4773], ["O", "4e", 0.2914, 0.0962, 0.4786], ["O", "4e", 0.4164, 0.1199, 0.8424], ["N", "4e", 0.2997, 0.6645, 0.8535]], "relaxed_in": "r²SCAN+rVV10", "starting_structure": "a measured one from the Crystallography Open Database"}, "values": {"band_gap_eV": 6.98, "gap_type": "direct", "valence_top_at": "zone-boundary point k = (0.5, 0, 0)", "conduction_bottom_at": "zone-boundary point k = (0.5, 0, 0)", "least_direct_gap_eV": 6.98, "band_gap_with_spin_orbit_eV": 6.98}, "ground_state": {"method": "r²SCAN+rVV10", "program": "dft", "energy_above_hull_meV_per_atom": 91, "band_gap_eV": 5.66, "magnetic_order": "none"}, "notes_on_the_results": {"notes": ["Spin–orbit coupling doesn't change the gap in r²SCAN on this structure, and so is taken not to change HSE06's.", "The remaining notes are on the crystal's structure and ground state.", "Its volume ends 6% smaller than in the measured structure from which it began. The calculation leaves out thermal and zero-point expansion."]}, "run_times": {"this_property": ["HSE06 single point with band energies (68 atoms, 12 k-points, bands at 7 k-points): 22 s on 16 vCPUs (AMD EPYC).", "r²SCAN single point, 2 runs (68 atoms): 6 s (20 k-points) and 14 s (72 k-points) on 16 vCPUs (AMD EPYC).", "r²SCAN single point with band energies, 3 runs (68 atoms, 20 k-points): from 15 s (bands at 26 k-points) to 37 s (bands at 69 k-points) on 16 vCPUs (Intel Xeon), summing to 70 s.", "r²SCAN+SOC single point with band energies (68 atoms, 20 k-points, with a search for the band edges over many further k-points): 25 s on 16 vCPUs (AMD EPYC).", "Together these used 37 vCPU-minutes.", "Of these, the runs added for a study of the band edges with spin–orbit coupling (methods run: r²SCAN, r²SCAN+SOC) used 31 vCPU-minutes.", "A calculation may also rest on runs that weren't added for it."]}}